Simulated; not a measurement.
{"formula": "CrMnFe6", "space_group": "R-3m", "property": "orbital make-up of the electronic states", "method": {"name": "r²SCAN, with Löwdin's projections of the states", "program": "our DFT code", "known_error": "In our tests on 61 crystals, our DFT code and VASP agreed within 0.05 eV on a centre and 1 point on a share nine times in ten, but another choice of orbitals often changes a share by 10 to 60% of itself, and typically moves a centre by 0.1 eV, or by 0.3 for an early metal's d and 0.7 for a metal's p."}, "notes": ["Our DFT code projects the states on free atoms' orbitals, made orthogonal by Löwdin's method, and our own script averages over energy, so counts and shares are approximate.", "A shell's centre is the mean energy of the middle 80% of its filled states, over all its element's atoms, and its marks are the means around their 10% and 90% points. Its count includes its share of the bonds, so a formally empty shell has one too.", "Energies are from the Fermi level, and states are counted down to −12 eV, or −17 for Cr 3d. A shell may have gaps between its marks, so its centre is a mean and needn't be a level. Weight in a distant band can pull a mark far out, and the centre too.", "Densities of states are of both spins, and are converged to about 5%, except beside narrow peaks and in dips. Those at the Fermi level are averaged over about 0.1 eV, so beside a steep edge they take in its tail.", "The rest of the states lies in shells that aren't named, such as most elements' outer s, or in no orbital, as between the atoms. Most metals' empty p shells aren't projected on, so their neighbours' counts and shares take in part of that weight.", "The remaining notes are on the crystal's structure and ground state.", "r²SCAN puts the magnetic metals Cr, Fe and Co too low in energy beside many of their compounds, so one that has been made can seem unstable, most of all where that element is among its competing phases.", "r²SCAN can give a metal moments that are too large, or that the real one lacks, and can choose the wrong order."], "values": {"filled_shells": {"Cr 3d": {"electrons_per_atom": 5.0, "centre_eV": -3.09, "lower_mark_eV": -4.6, "upper_mark_eV": -1.1}, "Mn 3d": {"electrons_per_atom": 5.8, "centre_eV": -1.97, "lower_mark_eV": -4.3, "upper_mark_eV": -0.6}, "Fe 3d": {"electrons_per_atom": 6.7, "centre_eV": -2.61, "lower_mark_eV": -4.6, "upper_mark_eV": -0.8}}, "states_at_the_fermi_level_per_eV_per_atom": 0.78, "mean_states_per_eV_per_atom_in_ranges_from_the_fermi_level": {"−1.5 to 0 eV": 1.23, "−0.3 to 0 eV": 0.74, "0 to 0.3 eV": 0.66, "0 to 1.5 eV": 0.83}, "shares_at_the_fermi_level_percent": {"Fe 3d": 61, "Mn 3d": 15, "Cr 3d": 11, "the rest": 13}, "states_at_the_fermi_level_per_eV_per_atom_of_its_element": {"Cr 3d": 0.7, "Mn 3d": 0.91, "Fe 3d": 0.64}}, "structure": {"cell": {"a": 4.099, "c": 19.961}, "sites": [["Cr", "3a", 0, 0, 0], ["Mn", "3b", 0, 0, 0.5], ["Fe", "6c", 0, 0, 0.1239], ["Fe", "6c", 0, 0, 0.2485], ["Fe", "6c", 0, 0, 0.3746]], "relaxed_in": "r²SCAN", "starting_structure": "a calculated one from the Alexandria database"}, "ground_state": {"method": "r²SCAN", "program": "our DFT code", "energy_above_hull_meV_per_atom": 97, "magnetic_order": "ferrimagnetic"}, "notes_on_the_results": {"notes": ["Within 1.5 eV of the Fermi level the density of states, per eV and atom and averaged over about 0.1 eV, is highest (1.99) at −0.95 eV. It stays above half of that from −2.28 to −0.63 eV, which reaches beyond those 1.5 eV. Within 1.5 eV of the Fermi level it is lowest (0.57) at −0.40 eV."]}, "run_times": {"this_property": ["Our DFT code, r²SCAN single point with density of states (8 atoms, 10×10×10 k-mesh, 19×19×19 k-mesh for the density of states, spin-polarised): 71 s on 16 vCPUs (AMD EPYC)."]}}